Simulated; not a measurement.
{"formula": "La4CoInBi", "space_group": "Cmcm", "property": "Bader charges", "method": {"name": "r²SCAN, with Bader's analysis of the density", "program": "our DFT code", "known_error": "In our tests on over 100 crystals, our DFT code's and VASP's mean charges of an element differed by 0.01 e in the median, and by about 0.3 e at most, in perchlorates, where our DFT code's match a calculation with all the electrons."}, "notes": ["Sites are numbered by element in the order of the structure's list, and are given only where an element's atoms differ by 0.05 e or more.", "A Bader charge is not an oxidation state: in a salt it's usually smaller, and in an alloy it also counts how the atoms share the space.", "Our own script averages the atoms' charges, and gives any maximum of the density on a bond between two like atoms of a non-metal or metalloid to those atoms.", "Electrons between the atoms, as in an electride, count as an atom's unless the density has a maximum there.", "The values leave out spin–orbit coupling.", "The remaining notes are on the crystal's structure and ground state.", "r²SCAN puts the magnetic metals Cr, Fe and Co too low in energy beside many of their compounds, so one that has been made can seem unstable, most of all where that element is among its competing phases."], "structure": {"cell": {"a": 7.122, "b": 17.791, "c": 7.107}, "sites": [["La", "4c", 0, 0.0743, 0.25], ["La", "4c", 0, 0.4208, 0.25], ["La", "8d", 0.25, 0.25, 0], ["Co", "4c", 0, 0.2489, 0.25], ["In", "4c", 0, 0.8893, 0.25], ["Bi", "4c", 0, 0.6078, 0.25]], "relaxed_in": "r²SCAN", "starting_structure": "a calculated one from the Alexandria database"}, "values": {"mean_charges_e": {"La": 1.21, "Co": -1.33, "In": -1.77, "Bi": -1.73}, "charges_of_unlike_sites_e": {"La1": 1.39, "La2": 1.44, "La3": 1.0}, "mean_basin_volumes_Å3": {"La": 26.6, "Co": 20.6, "In": 48.4, "Bi": 49.8}}, "ground_state": {"method": "r²SCAN", "program": "our DFT code", "energy_above_hull_meV_per_atom": 44, "magnetic_order": "none"}, "run_times": {"this_property": ["Our DFT code, r²SCAN single point with Bader charges (14 atoms, 200 k-points): 14 s on 16 vCPUs (AMD EPYC)."]}}